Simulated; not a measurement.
{"formula": "KPb2Cl5", "space_group": "P2_1/c", "property": "a first look at the phonon spectrum and its stability", "method": {"name": "harmonic phonons in a learned potential, starting from the crystal as relaxed in r²SCAN+rVV10", "program": "the learned potential PET-OMat", "settings": {"potential": "PET-OMat"}, "run_in": "PET-OMat", "by_quantity": ["standard entropy: PET-OMat, harmonic, on a structure that the potential relaxed and DFT didn't, at 298 K", "heat capacity: PET-OMat, harmonic, at constant volume, on a structure that the potential relaxed and DFT didn't, at 298 K", "highest phonon at Γ without LO–TO splitting: PET-OMat, harmonic, on a structure that the potential relaxed and DFT didn't"], "in_general": "The potential, and not DFT, relaxes the crystal. Force constants come from moving each atom in a supercell. A potential has no electric fields or spins, so the LO–TO splitting is missing. In PET-MAD, 14 of 217 non-magnetic crystals known at room temperature have imaginary modes, and nine in ten of the stable ones' entropies lie within 8% of measured ones (CRC Handbook; Robie and Hemingway, 1995). The potential gives the forces, and no DFT is run. Our own scripts relax the crystal, and find the force constants and frequencies at the calculated wavevectors. phonopy interpolates, and the scripts sum over its modes."}, "notes": ["Dispersion: the lowest and highest modes' frequencies in cm⁻¹ along three lines from Γ, in the reciprocal axes of the conventional cell, up to the wave that doubles the primitive cell. A point with * is interpolated."], "caution": "Some of these results are doubtful; see the notes after them.", "structure": {"cell": {"a": 8.81, "b": 7.871, "c": 12.409, "beta": 89.98}, "sites": [["K", "4e", 0.0088, 0.0513, 0.3302], ["Pb", "4e", 0.2449, 0.5689, 0.4931], ["Pb", "4e", 0.5065, 0.0124, 0.3248], ["Cl", "4e", 0.0422, 0.1786, 0.0843], ["Cl", "4e", 0.2638, 0.6891, 0.7222], ["Cl", "4e", 0.2702, 0.156, 0.8113], ["Cl", "4e", 0.2747, 0.5386, 0.9988], ["Cl", "4e", 0.4571, 0.1671, 0.0978]], "relaxed_in": "r²SCAN+rVV10", "starting_structure": "a measured one from the Crystallography Open Database"}, "values": {"has_no_imaginary_phonon_by_a_learned_potential": true, "lowest_optical_phonon_at_Γ_(negative_if_imaginary)_by_a_learned_potential_in_cm⁻¹": 25, "highest_phonon_at_Γ_without_the_LO_shift_by_a_learned_potential_in_cm⁻¹": 205, "lowest_phonon_among_the_waves_that_double_the_cell_(negative_if_imaginary)_by_a_learned_potential_in_cm⁻¹": 18, "most_imaginary_phonon_(negative_or_0_if_there_is_none)_by_a_learned_potential_in_cm⁻¹": 0, "top_of_the_phonon_spectrum_by_a_learned_potential_in_cm⁻¹": 211, "mean_phonon_frequency_by_a_learned_potential_in_cm⁻¹": 99, "ratio_of_the_lowest_phonon_gap's_upper_edge_to_its_lower_(1_if_there_is_no_gap)_by_a_learned_potential": 1, "zero-point_energy_by_a_learned_potential_in_meV_per_atom": 18.5, "vibrational_entropy_at_298_K_by_a_learned_potential_in_J/(K·mol_of_atoms)": 47.5, "harmonic_heat_capacity_at_298_K_by_a_learned_potential_in_J/(K·mol_of_atoms)": 24.4}, "notes_on_the_results": {"notes": ["Harmonic phonons in the learned potential PET-OMat, which learned PBE, from moving each atom in a supercell at least 16 Å across. The potential itself relaxed the crystal, to 29.26 Å³ per atom (9% more than in r²SCAN+rVV10), and every value here is for that structure, which DFT didn't relax. The potential has no electric fields, so a polar insulator's LO–TO splitting is missing, and the top of its spectrum may be too low.", "Structure as PET-OMat, and not DFT, relaxed it: {\"group\": \"P2_1/c\", \"cell\": {\"a\": 8.944, \"b\": 8.215, \"c\": 12.743, \"beta\": 90.16}, \"sites\": [[\"K\", \"4e\", 0.0111, 0.0457, 0.3265], [\"Pb\", \"4e\", 0.2435, 0.5637, 0.4955], [\"Pb\", \"4e\", 0.513, -0.0137, 0.3254], [\"Cl\", \"4e\", 0.0391, 0.1767, 0.0801], [\"Cl\", \"4e\", 0.2652, 0.6876, 0.7163], [\"Cl\", \"4e\", 0.2602, 0.1471, 0.811], [\"Cl\", \"4e\", 0.2819, 0.5437, 0.9971], [\"Cl\", \"4e\", 0.4594, 0.1599, 0.1034]]} Neighbours: K has 8 Cl at 3.29 to 3.46 Å [1 more Cl at 3.96 Å]. Pb1 has 7 Cl at 2.86 to 3.24 Å. Pb2 has 7 Cl at 2.84 to 3.38 Å [1 more Cl at 3.77 Å]. Cl1 and Cl3 have 2 Pb at 2.86 to 2.92 Å (102 to 107° apart) and 2 K at 3.29 to 3.38 Å. Cl2 has 3 Pb (1 at 2.98, 1 at 3.00 and 1 at 3.38 Å) and 2 K at 3.29 and 3.35 Å. Cl4 has 3 Pb (1 at 2.95, 1 at 3.02 and 1 at 3.24 Å) and 2 K at 3.33 and 3.46 Å. Cl5 has 4 Pb at 2.84 to 3.20 Å.", "Stability: no mode is imaginary at the wavevectors that were calculated. Between them the interpolation dips to 13i cm⁻¹ in a few modes, which is probably its own error. A weak instability to a uniform strain can be missed.", "At Γ the optical modes are at 25, 26, 31 (×2), 31, 33, 33, 34, 36, 38, 39, 42, 42, 43, 45, 48, 49, 52, 55, 57, 59, 60, 62, 65, 65, 67, 69, 69, 70, 73, 75, 75, 76, 76, 79, 80, 83, 83, 86, 87, 87, 88, 89, 91, 92, 93, 96, 97, 98, 98, 100, 100, 106, 106, 109, 109, 112, 115, 116, 116, 118, 120, 121, 123, 127, 130, 133, 135, 138, 138, 140, 142, 143, 144, 146, 147, 149, 149, 155, 155, 158, 162, 162, 163, 176, 184, 186, 190, 197, 199, 200, 205 and 205 cm⁻¹. The whole spectrum's top is 211 cm⁻¹.", "On the zone's boundary, where a wave doubles the cell, the lowest mode at each point is 18 cm⁻¹ at q = (0, 0, 1/2), 21 cm⁻¹ at q = (1/2, 0, 0), 22 cm⁻¹ at q = (1/2, 0, 1/2), 24 cm⁻¹ at q = (0, 1/2, 0), 24 cm⁻¹ at q = (0, 1/2, 1/2), 25 cm⁻¹ at q = (1/2, 1/2, 0) and 26 cm⁻¹ at q = (1/2, 1/2, 1/2). The softest has 73% of its kinetic energy on Pb and 22% on Cl. Pb moves furthest. Here q is in the reciprocal axes of the conventional cell.", "The spectrum has no gap wider than 6 cm⁻¹.", "The mean frequency is 99 cm⁻¹. By element it is 81 for K, 56 for Pb and 121 for Cl. At 298 K the root-mean-square displacement along one axis, averaged over all directions, is 0.220 Å for K, 0.180 Å for Pb and 0.194 Å for Cl. No displacement here counts as a value, and each may be far off, since they rest on the longest waves, which the interpolation makes too soft.", "The zero-point energy is 18.5 meV per atom, and the vibrational free energy, with it, is −68 meV per atom at 298 K, −246 at 600 K and −543 at 1000 K. At 298 K the entropy is 47.5 and the heat capacity at constant volume 24.4 J/(K·mol of atoms), which is 98% of 3R. These leave out anharmonicity, thermal expansion and any part of the electrons or spins.", "Along (ζ, 0, 0), ζ = 0: 0 (×3), 25, 26, 31 (×2), 31, 33, 34 (×2), 36, 38, 40, 42, 42, 43, 45, 48, …, 197, 199, 200, 205, 205; ζ = 1/4*: 12, 13, 14, 26, 28, 28, 29, 31, 32, 33, 35, 37, 39, 41, 42, …, 193, 202, 204, 205, 209; ζ = 1/2: 21, 22, 23, 27, 29, 29, 29, 30, 31, 32, 34, 35, 38, 43, 45, …, 200, 200, 200, 206, 207.", "Along (0, ζ, 0), ζ = 0: as above; ζ = 1/4*: 7i, 13, 15, 23, 27, 28, 30, 31, 32, 33, 35, 37, 38, 41, 42, …, 192, 202, 203, 208, 209; ζ = 1/2: 24 (×2), 25 (×2), 27 (×2), 30 (×2), 32 (×2), 36 (×2), 41 (×2), 43 (×2), 45 (×2), 50 (×2), 51 (×2), 56 (×2), 61 (×2), 62 (×2), 67 (×2), …, 171 (×2), 184 (×2), 188 (×2), 205 (×2), 210 (×2).", "Along (0, 0, ζ), ζ = 0: as above; ζ = 1/4*: 9, 9, 17, 25, 25, 27, 28, 31, 33, 34, 34, 37, 39, 39, 42, …, 199, 199, 201, 206, 209; ζ = 1/2: 18 (×2), 19 (×2), 26 (×2), 31 (×2), 34 (×2), 37 (×2), 38 (×2), 42 (×2), 47 (×2), 50 (×2), 53 (×2), 56 (×2), 60 (×2), 62 (×2), 68 (×2), …, 180 (×2), 185 (×2), 192 (×2), 201 (×2), 204 (×2)."], "on_the_method": {"caveats": ["Stability: no mode is imaginary at the wavevectors that were calculated. Between them the interpolation dips to 13i cm⁻¹ in a few modes, which is probably its own error."]}}, "run_times": {"this_calculation": ["The learned potential PET-OMat, relaxation, and finite-displacement phonons in a supercell (256 atoms, 192 displacements): 51 s on 16 vCPUs (AMD EPYC).", "phonopy, phonon spectrum and thermal properties from given force constants (32 atoms): 3 s on 4 vCPUs (Intel Xeon).", "phonopy, phonon dispersion from given force constants (32 atoms): 1 s on 4 vCPUs (Intel Xeon).", "Together these used 14 vCPU-minutes."]}}